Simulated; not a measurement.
{"formula": "C2H5Cl", "space_group": "P2_1/c", "property": "electric field gradients and quadrupole couplings", "method": {"name": "r²SCAN+rVV10", "program": "dft", "known_error": "In our tests on 74 crystals, 83 quadrupole couplings of various elements lay typically 10% from the measured ones, and within 25% four times in five, though small ones can be far off."}, "notes": ["The gradients are for atoms at rest. Vzz is the tensor's principal value of largest size. A coupling is the size of eQVzz/h, for the isotope's tabulated quadrupole moment Q (Stone, IAEA, INDC(NDS)-0833, 2021). A site's number counts its element's sites in the structure's order.", "Our tests had no ²H. Where water or a CH₃, NH₃ or NH₄ group turns, a measured coupling is an average, and can be far smaller.", "The remaining notes are on the crystal's structure and ground state.", "In a crystal of molecules, the gap in r²SCAN+rVV10 was typically 35 to 45% narrower than by G₀W₀ in our tests."], "values": {"sites": {"C1": {"Vzz_1e21_V_per_m2": 0.93, "asymmetry": 0.21}, "C2": {"Vzz_1e21_V_per_m2": 5.15, "asymmetry": 0.12}, "H1": {"Vzz_1e21_V_per_m2": 2.77, "asymmetry": 0.05, "isotope": "2H", "quadrupole_coupling_size_MHz": 0.191, "highest_NQR_line_MHz": 0.146}, "H2": {"Vzz_1e21_V_per_m2": 2.78, "asymmetry": 0.04, "isotope": "2H", "quadrupole_coupling_size_MHz": 0.192, "highest_NQR_line_MHz": 0.146}, "H3": {"Vzz_1e21_V_per_m2": 2.81, "asymmetry": 0.02, "isotope": "2H", "quadrupole_coupling_size_MHz": 0.194, "highest_NQR_line_MHz": 0.147}, "H4": {"Vzz_1e21_V_per_m2": 2.78, "asymmetry": 0.03, "isotope": "2H", "quadrupole_coupling_size_MHz": 0.192, "highest_NQR_line_MHz": 0.146}, "H5": {"Vzz_1e21_V_per_m2": 2.76, "asymmetry": 0.06, "isotope": "2H", "quadrupole_coupling_size_MHz": 0.191, "highest_NQR_line_MHz": 0.146}, "Cl": {"Vzz_1e21_V_per_m2": 33.2, "asymmetry": 0.02, "Vzz_axis": "towards a neighbouring C", "isotope": "35Cl", "quadrupole_coupling_size_MHz": 65.6, "highest_NQR_line_MHz": 32.8}}}, "structure": {"cell": {"a": 5.221, "b": 9.58, "c": 7.629, "beta": 123.09}, "sites": [["C", "4e", 0.0109, 0.2447, 0.1648], ["C", "4e", 0.2017, 0.1323, 0.7912], ["H", "4e", 0.0638, 0.0473, 0.7915], ["H", "4e", 0.1017, 0.7019, 0.2613], ["H", "4e", 0.1646, 0.7241, 0.9943], ["H", "4e", 0.152, 0.1629, 0.1598], ["H", "4e", 0.3777, 0.1604, 0.9513], ["Cl", "4e", 0.4059, 0.059, 0.6814]], "relaxed_in": "r²SCAN+rVV10", "starting_structure": "a measured one from the Crystallography Open Database"}, "ground_state": {"method": "r²SCAN+rVV10", "program": "dft", "energy_above_hull_meV_per_atom": 45, "magnetic_order": "none"}, "notes_on_the_results": {"notes": ["Among the atoms of Cl, Vzz lies along 2 different directions.", "By Löwdin's projections, Cl's p orbital along the axis of Vzz holds 1.32 electrons, and the two across it 1.96 each on average. These counts move charge from anions to cations, so they compare only between sites with like neighbours, and to about 0.03 electron. In our tests such counts followed large changes of a gradient, but not always those of about 10%.", "The remaining notes are on the crystal's structure and ground state.", "Its volume ends 10% smaller than in the measured structure from which it began. The calculation leaves out thermal and zero-point expansion."]}, "run_times": {"this_property": ["r²SCAN+rVV10 single point with electric field gradients (32 atoms, 126 k-points): 5 s on 16 vCPUs (AMD EPYC).", "r²SCAN+rVV10 single point (32 atoms, 126 k-points): 9 s on 16 vCPUs (AMD EPYC).", "Together these used 3.7 vCPU-minutes."]}}